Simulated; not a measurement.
{"material": "amorphous Ga₀.₅Si₀.₅O₁.₅N₀.₁₇ on Si", "family": "amorphous insulators on silicon, germanium and other cubic channels", "design": {"channel": "Si", "host": "Si", "guest": "Ga", "share": 0.5, "nitrogen": 0.1}, "what": "one periodic stack of amorphous Ga₀.₅Si₀.₅O₁.₅N₀.₁₇ and Si(001), with two interfaces", "formula": "Ga25N9O90Si113", "method": "A stack is periodic, with two abrupt interfaces on Si(001), and has no native oxide, interlayer, hydrogen or fixed charge. The insulator has just enough extra anions to take the electrons of the faces' cut bonds. The insulator was melted and quenched between the faces by the learned potential PET-MAD, with every mass set to 25 u, under restraints that keep the channel whole, its back bonds free of anions, the anions apart and the film unpolarised. Then r²SCAN relaxed it for up to about eight steps at one k-point, with the channel's inner planes held, and lined up the two sides by the potentials at their atoms. The insulator's edges are medians over 6 cells of the glass alone, which PET-MAD quenched and r²SCAN relaxed. They are from PBE0 with 1/ε∞ of exact exchange, in one snapshot of PET-MAD's zero-point and 300 K vibrations. The channel's edges are HSE06's at r²SCAN's lattice, with the valence edge raised as spin–orbit coupling raises r²SCAN's. The code is our DFT code, but for the channel's lattice and spin–orbit shift and the glass's ε∞, which are VASP's.", "check_against_measurements": {"summary": "This method failed its check, against internal photoemission from one group on 12 channels and photoemission from seven groups on silicon. Between channels, a change in the insulator's conduction edge over the channel's valence edge was 0.68 eV off (root mean square), where 0.5 was allowed and predicting no change gives 0.70. A change of insulator was 0.69 eV off for electrons, against 0.64, and 0.87 for holes, against 0.92. Without silica, both were about twice as far off as predicting no change. Against internal photoemission, the conduction edges of insulators other than silica lay 0.5 eV too low on silicon, on average, and 0.5 eV too high on germanium. Barriers for holes were 0.7 eV too high on average, and Al₂O₃'s and HfO₂'s on silicon 0.9 to 2.3 eV too high. Nine of the alloy channels weren't compared, SiGe among them. The channel's gap, which the barrier for electrons subtracts, is unchecked, as are the density, the permittivity and the bonds.", "properties": {}}, "caveats": ["The potential feels no long-range field, and it sets where the ions near the interface end up, and so the interface's dipole. Melting eight pairs again in r²SCAN moved their mean barriers by up to 0.7 eV, and the standard errors leave that out.", "A stack has a gap if r²SCAN gives it over 0.3 eV at its one k-point. The others are averaged in, and the mean is unsound if they are the majority.", "By our own rule, a cell is partly crystallised if its cations' strongest Bragg peak is over half a perfect crystal's. Glassy ones have 0.15 to 0.4 of it, and some lie between.", "The hybrid's gaps of these glasses can miss those of real films by about 2 eV either way. Silica's is 9.9 eV against a measured 8.9 (Afanas'ev and Stesmans, 2000)."], "against_photoemission": "This very pair wasn't compared. In the check's Si₀.₆Hf₀.₄O₂ on Si, the insulator's conduction edge over the channel's valence edge is 0.28 eV above one group's measured value, and the barrier for holes is 1.22 eV above one group's measured value. In the check's SiO₂ on Si, the insulator's conduction edge over the channel's valence edge is 0.11 eV below the median of 3 series of measurements (whose values span 0.2 eV), and the barrier for holes is 1.13 eV above the median of 5 series of measurements (whose values span 0.5 eV). Nitrogen moves the valence edge, and this design may miss by another amount.", "this_stack": {"electron_barrier_ev": 0.46, "hole_barrier_ev": 4.779, "r2scan_gap_at_one_k_point_ev": 0.563}, "mean_of_all_stacks": {"electron_barrier_ev": 0.881, "hole_barrier_ev": 4.36, "percent_with_a_gap": 60.0}, "partly_crystallised": false, "strongest_bragg_peak_of_the_cations": 0.219, "mean_atom_of_the_channel_faces": {"bonds_to_insulator_anions": 2.0, "bonds_to_insulator_cations": 0.0, "bonds_along_the_face": 0.0, "share_with_under_four_bonds": 0.0}, "largest_force_left_ev_angstrom": 0.113, "quench_ps": 14.1, "structure_from_learned_potential": {"lattice_angstrom": [[10.88, 0.0, 0.0], [0.0, 10.88, 0.0], [0.0, 0.0, 32.617]], "sites_fractional": [["Si", 0.98, 0.9865, 0.4214], ["Si", 0.2716, 0.2931, 0.4213], ["Si", 0.0336, 0.5218, 0.4152], ["Si", 0.2304, 0.74, 0.4212], ["Si", 0.5176, 0.0274, 0.4171], ["Si", 0.7215, 0.2338, 0.4124], ["Si", 0.4939, 0.4862, 0.416], ["Si", 0.7782, 0.7715, 0.4164], ["Si", 0.1344, 0.3814, 0.3735], ["Si", 0.3692, 0.134, 0.3787], ["Si", 0.1263, 0.8827, 0.3788], ["Si", 0.3787, 0.634, 0.3789], ["Si", 0.6231, 0.3775, 0.3712], ["Si", 0.8771, 0.1275, 0.3771], ["Si", 0.627, 0.8786, 0.3773], ["Si", 0.8805, 0.6249, 0.376], ["Si", 0.0028, 0.252, 0.335], ["Si", 0.2509, 0.0038, 0.3358], ["Si", 0.0043, 0.7537, 0.3347], ["Si", 0.2581, 0.5082, 0.3335], ["Si", 0.4951, 0.2494, 0.333], ["Si", 0.7528, 0.0015, 0.3342], ["Si", 0.5024, 0.7537, 0.3352], ["Si", 0.7543, 0.5026, 0.3334], ["Si", 0.125, 0.125, 0.2919], ["Si", 0.375, 0.375, 0.2919], ["Si", 0.125, 0.625, 0.2919], ["Si", 0.375, 0.875, 0.2919], ["Si", 0.625, 0.125, 0.2919], ["Si", 0.875, 0.375, 0.2919], ["Si", 0.625, 0.625, 0.2919], ["Si", 0.875, 0.875, 0.2919], ["Si", 0.0, 0.0, 0.2502], ["Si", 0.25, 0.25, 0.2502], ["Si", 0.0, 0.5, 0.2502], ["Si", 0.25, 0.75, 0.2502], ["Si", 0.5, 0.0, 0.2502], ["Si", 0.75, 0.25, 0.2502], ["Si", 0.5, 0.5, 0.2502], ["Si", 0.75, 0.75, 0.2502], ["Si", 0.125, 0.375, 0.2085], ["Si", 0.375, 0.125, 0.2085], ["Si", 0.125, 0.875, 0.2085], ["Si", 0.375, 0.625, 0.2085], ["Si", 0.625, 0.375, 0.2085], ["Si", 0.875, 0.125, 0.2085], ["Si", 0.625, 0.875, 0.2085], ["Si", 0.875, 0.625, 0.2085], ["Si", 0.0, 0.25, 0.1668], ["Si", 0.25, 0.0, 0.1668], ["Si", 0.0, 0.75, 0.1668], ["Si", 0.25, 0.5, 0.1668], ["Si", 0.5, 0.25, 0.1668], ["Si", 0.75, 0.0, 0.1668], ["Si", 0.5, 0.75, 0.1668], ["Si", 0.75, 0.5, 0.1668], ["Si", 0.125, 0.125, 0.1251], ["Si", 0.375, 0.375, 0.1251], ["Si", 0.125, 0.625, 0.1251], ["Si", 0.375, 0.875, 0.1251], ["Si", 0.625, 0.125, 0.1251], ["Si", 0.875, 0.375, 0.1251], ["Si", 0.625, 0.625, 0.1251], ["Si", 0.875, 0.875, 0.1251], ["Si", 0.0037, 0.9958, 0.0816], ["Si", 0.2483, 0.2512, 0.0814], ["Si", 0.0004, 0.4986, 0.0817], ["Si", 0.251, 0.7464, 0.0843], ["Si", 0.5048, 0.9963, 0.0838], ["Si", 0.7535, 0.2475, 0.0838], ["Si", 0.4991, 0.4997, 0.0819], ["Si", 0.7541, 0.7454, 0.081], ["Si", 0.1219, 0.3748, 0.0376], ["Si", 0.3786, 0.1208, 0.0429], ["Si", 0.1292, 0.8638, 0.0405], ["Si", 0.3653, 0.6198, 0.0406], ["Si", 0.6298, 0.3732, 0.0422], ["Si", 0.8788, 0.1241, 0.0408], ["Si", 0.6284, 0.8714, 0.04], ["Si", 0.8791, 0.6204, 0.0368], ["Si", 0.9748, 0.2673, 0.9958], ["Si", 0.2761, 0.9744, 0.0024], ["Si", 0.0302, 0.7215, 0.9949], ["Si", 0.227, 0.5151, 0.9932], ["Si", 0.5282, 0.2223, 0.0036], ["Si", 0.7377, 0.0173, 0.9992], ["Si", 0.4731, 0.7668, 0.0027], ["Si", 0.7692, 0.4705, 0.9969], ["O", 0.5604, 0.1852, 0.7449], ["Si", 0.1306, 0.1429, 0.5808], ["Ga", 0.2819, 0.171, 0.6608], ["Si", 0.2208, 0.8042, 0.5152], ["Ga", 0.4462, 0.988, 0.5122], ["O", 0.0425, 0.0566, 0.554], ["O", 0.9063, 0.6835, 0.6662], ["Ga", 0.7264, 0.0057, 0.5525], ["O", 0.6182, 0.356, 0.8223], ["Ga", 0.3179, 0.8021, 0.8688], ["O", 0.2318, 0.2191, 0.9079], ["O", 0.6504, 0.0474, 0.6842], ["O", 0.2457, 0.6865, 0.5423], ["Si", 0.9533, 0.1083, 0.7889], ["O", 0.9955, 0.3651, 0.7344], ["N", 0.2059, 0.487, 0.872], ["O", 0.9474, 0.5967, 0.7387], ["O", 0.6087, 0.6678, 0.8113], ["Ga", 0.2375, 0.632, 0.6542], ["O", 0.8183, 0.4821, 0.7862], ["Ga", 0.7458, 0.644, 0.7821], ["O", 0.4832, 0.2749, 0.9591], ["Ga", 0.7851, 0.3425, 0.8263], ["O", 0.0195, 0.027, 0.4684], ["Ga", 0.1426, 0.6347, 0.9123], ["O", 0.5223, 0.6939, 0.9622], ["O", 0.6, 0.6365, 0.8898], ["N", 0.8884, 0.381, 0.8701], ["N", 0.8649, 0.3628, 0.9743], ["O", 0.3478, 0.3952, 0.716], ["Si", 0.7053, 0.2433, 0.5821], ["Si", 0.5615, 0.1678, 0.6956], ["O", 0.8888, 0.748, 0.8089], ["O", 0.2429, 0.7668, 0.9139], ["O", 0.1295, 0.6624, 0.6923], ["O", 0.5689, 0.8284, 0.6718], ["N", 0.2237, 0.0644, 0.6161], ["O", 0.8518, 0.9513, 0.5224], ["Ga", 0.2865, 0.3741, 0.9067], ["O", 0.548, 0.5324, 0.4593], ["Ga", 0.6798, 0.5872, 0.4862], ["O", 0.8256, 0.2957, 0.6049], ["O", 0.9812, 0.2698, 0.5079], ["O", 0.5855, 0.9028, 0.5318], ["Si", 0.9516, 0.309, 0.6307], ["O", 0.7392, 0.1965, 0.5355], ["O", 0.5332, 0.5151, 0.6412], ["Ga", 0.7024, 0.5096, 0.5679], ["O", 0.4495, 0.1532, 0.5304], ["O", 0.3074, 0.7787, 0.636], ["Si", 0.1291, 0.9947, 0.8518], ["O", 0.6679, 0.1066, 0.5986], ["O", 0.6046, 0.3005, 0.6762], ["Si", 0.8543, 0.556, 0.6475], ["Si", 0.6406, 0.6487, 0.9371], ["Ga", 0.3001, 0.5153, 0.8223], ["O", 0.7699, 0.3147, 0.4497], ["O", 0.7932, 0.5872, 0.6043], ["O", 0.6803, 0.2561, 0.9087], ["O", 0.5012, 0.7331, 0.5934], ["O", 0.6491, 0.6594, 0.5398], ["Si", 0.4767, 0.0865, 0.772], ["O", 0.8788, 0.9785, 0.7864], ["O", 0.5016, 0.0825, 0.9097], ["O", 0.1805, 0.2345, 0.7011], ["O", 0.8609, 0.2165, 0.7991], ["O", 0.7986, 0.975, 0.9551], ["Ga", 0.4572, 0.0198, 0.8613], ["N", 0.2171, 0.2956, 0.4712], ["O", 0.3714, 0.3494, 0.8063], ["Ga", 0.3318, 0.287, 0.5148], ["O", 0.7523, 0.4935, 0.6777], ["O", 0.9655, 0.4544, 0.6414], ["Si", 0.5337, 0.701, 0.8509], ["Si", 0.1431, 0.1266, 0.9314], ["O", 0.309, 0.9118, 0.5389], ["Ga", 0.8192, 0.3453, 0.9189], ["Ga", 0.313, 0.2773, 0.752], ["Si", 0.995, 0.6977, 0.7063], ["O", 0.063, 0.2565, 0.6034], ["O", 0.695, 0.5188, 0.9544], ["O", 0.0773, 0.8583, 0.8409], ["Ga", 0.4302, 0.4221, 0.6049], ["O", 0.9502, 0.2257, 0.6716], ["O", 0.2776, 0.5215, 0.613], ["Si", 0.9607, 0.7711, 0.855], ["O", 0.7451, 0.7129, 0.46], ["Ga", 0.8225, 0.3084, 0.5011], ["Si", 0.8783, 0.8436, 0.7669], ["Si", 0.8509, 0.8497, 0.9341], ["Si", 0.9609, 0.4745, 0.7658], ["O", 0.2822, 0.9664, 0.8516], ["Ga", 0.3068, 0.9114, 0.6034], ["O", 0.6243, 0.1288, 0.4293], ["O", 0.2366, 0.2037, 0.5529], ["N", 0.7468, 0.7857, 0.7467], ["O", 0.0628, 0.4767, 0.8011], ["O", 0.6321, 0.1203, 0.9896], ["Si", 0.5392, 0.2245, 0.9161], ["O", 0.2173, 0.0407, 0.9629], ["O", 0.0086, 0.4475, 0.4577], ["O", 0.9874, 0.8257, 0.7324], ["O", 0.3322, 0.1185, 0.7617], ["O", 0.5547, 0.509, 0.723], ["O", 0.1239, 0.4498, 0.5296], ["N", 0.5002, 0.1309, 0.8215], ["Si", 0.4033, 0.5287, 0.7288], ["O", 0.0091, 0.1247, 0.7429], ["O", 0.3764, 0.626, 0.6904], ["Ga", 0.3838, 0.1421, 0.5847], ["O", 0.427, 0.1211, 0.6821], ["O", 0.129, 0.6313, 0.4286], ["Si", 0.4922, 0.2863, 0.8313], ["N", 0.1208, 0.6125, 0.9711], ["O", 0.4519, 0.9755, 0.458], ["O", 0.3809, 0.8762, 0.9872], ["N", 0.0035, 0.6426, 0.8777], ["O", 0.7015, 0.871, 0.5943], ["O", 0.0329, 0.1966, 0.9556], ["O", 0.3888, 0.6558, 0.8459], ["O", 0.3805, 0.2701, 0.6217], ["O", 0.5138, 0.9481, 0.7598], ["Si", 0.0843, 0.3644, 0.4916], ["O", 0.3441, 0.5736, 0.7709], ["Si", 0.6083, 0.7851, 0.5652], ["Ga", 0.4743, 0.7061, 0.6487], ["O", 0.4545, 0.3095, 0.8815], ["O", 0.7617, 0.4652, 0.5169], ["Ga", 0.6042, 0.965, 0.635], ["O", 0.0844, 0.0365, 0.8967], ["O", 0.0789, 0.849, 0.5177], ["O", 0.3823, 0.4243, 0.5474], ["O", 0.6125, 0.3634, 0.5817], ["O", 0.3008, 0.4483, 0.9565], ["Ga", 0.243, 0.5285, 0.5559], ["Ga", 0.0241, 0.4809, 0.8575], ["O", 0.3955, 0.3776, 0.4271], ["O", 0.4924, 0.8471, 0.8621], ["O", 0.8786, 0.878, 0.427], ["O", 0.7478, 0.7471, 0.9427], ["Ga", 0.6229, 0.881, 0.7242], ["O", 0.075, 0.0911, 0.8186], ["O", 0.8737, 0.8578, 0.8849], ["Si", 0.9958, 0.9741, 0.515], ["Si", 0.6109, 0.4504, 0.6806], ["Si", 0.0328, 0.2372, 0.7128], ["O", 0.2639, 0.7911, 0.4675], ["O", 0.4592, 0.9929, 0.6035], ["O", 0.9744, 0.8083, 0.958]]}, "structure_after_r2scan": {"lattice_angstrom": [[10.88, 0.0, 0.0], [0.0, 10.88, 0.0], [0.0, 0.0, 32.617]], "sites_fractional": [["Si", 0.9738, 0.9849, 0.4197], ["Si", 0.2661, 0.2931, 0.4202], ["Si", 0.0276, 0.5213, 0.4135], ["Si", 0.2241, 0.735, 0.4205], ["Si", 0.5154, 0.0262, 0.4159], ["Si", 0.7158, 0.2329, 0.4122], ["Si", 0.4884, 0.4825, 0.417], ["Si", 0.7747, 0.7699, 0.416], ["Si", 0.1309, 0.3822, 0.3727], ["Si", 0.3664, 0.1334, 0.3787], ["Si", 0.1237, 0.8813, 0.3789], ["Si", 0.376, 0.6315, 0.3796], ["Si", 0.6186, 0.3773, 0.3715], ["Si", 0.8736, 0.1289, 0.3773], ["Si", 0.6242, 0.8773, 0.3772], ["Si", 0.8761, 0.625, 0.3755], ["Si", 0.0009, 0.2506, 0.3344], ["Si", 0.2497, 0.0023, 0.3355], ["Si", 0.0027, 0.7525, 0.3343], ["Si", 0.2574, 0.5073, 0.3332], ["Si", 0.4932, 0.2485, 0.3328], ["Si", 0.7513, 0.0005, 0.3341], ["Si", 0.5004, 0.7515, 0.3351], ["Si", 0.7515, 0.5008, 0.3332], ["Si", 0.125, 0.125, 0.2919], ["Si", 0.375, 0.375, 0.2919], ["Si", 0.125, 0.625, 0.2919], ["Si", 0.375, 0.875, 0.2919], ["Si", 0.625, 0.125, 0.2919], ["Si", 0.875, 0.375, 0.2919], ["Si", 0.625, 0.625, 0.2919], ["Si", 0.875, 0.875, 0.2919], ["Si", 0.0, 0.0, 0.2502], ["Si", 0.25, 0.25, 0.2502], ["Si", 0.0, 0.5, 0.2502], ["Si", 0.25, 0.75, 0.2502], ["Si", 0.5, 0.0, 0.2502], ["Si", 0.75, 0.25, 0.2502], ["Si", 0.5, 0.5, 0.2502], ["Si", 0.75, 0.75, 0.2502], ["Si", 0.125, 0.375, 0.2085], ["Si", 0.375, 0.125, 0.2085], ["Si", 0.125, 0.875, 0.2085], ["Si", 0.375, 0.625, 0.2085], ["Si", 0.625, 0.375, 0.2085], ["Si", 0.875, 0.125, 0.2085], ["Si", 0.625, 0.875, 0.2085], ["Si", 0.875, 0.625, 0.2085], ["Si", 0.0, 0.25, 0.1668], ["Si", 0.25, 0.0, 0.1668], ["Si", 0.0, 0.75, 0.1668], ["Si", 0.25, 0.5, 0.1668], ["Si", 0.5, 0.25, 0.1668], ["Si", 0.75, 0.0, 0.1668], ["Si", 0.5, 0.75, 0.1668], ["Si", 0.75, 0.5, 0.1668], ["Si", 0.125, 0.125, 0.1251], ["Si", 0.375, 0.375, 0.1251], ["Si", 0.125, 0.625, 0.1251], ["Si", 0.375, 0.875, 0.1251], ["Si", 0.625, 0.125, 0.1251], ["Si", 0.875, 0.375, 0.1251], ["Si", 0.625, 0.625, 0.1251], ["Si", 0.875, 0.875, 0.1251], ["Si", 0.0029, 0.9965, 0.082], ["Si", 0.2476, 0.2516, 0.0819], ["Si", 0.0, 0.4987, 0.0819], ["Si", 0.2495, 0.7477, 0.0845], ["Si", 0.5038, 0.9972, 0.084], ["Si", 0.753, 0.2479, 0.0839], ["Si", 0.498, 0.5006, 0.0825], ["Si", 0.7533, 0.746, 0.0816], ["Si", 0.1213, 0.3747, 0.0379], ["Si", 0.376, 0.1212, 0.0431], ["Si", 0.1268, 0.8654, 0.0406], ["Si", 0.3638, 0.6201, 0.0413], ["Si", 0.627, 0.3735, 0.0426], ["Si", 0.8781, 0.1239, 0.0409], ["Si", 0.6271, 0.8713, 0.0406], ["Si", 0.877, 0.621, 0.0374], ["Si", 0.9742, 0.2676, 0.9969], ["Si", 0.2747, 0.9743, 0.0029], ["Si", 0.0276, 0.7218, 0.9959], ["Si", 0.2258, 0.5165, 0.9948], ["Si", 0.5272, 0.2216, 0.0046], ["Si", 0.7354, 0.0174, 0.0004], ["Si", 0.4709, 0.7678, 0.0042], ["Si", 0.7672, 0.4704, 0.9983], ["O", 0.535, 0.1862, 0.7437], ["Si", 0.114, 0.1444, 0.5789], ["Ga", 0.261, 0.1662, 0.6578], ["Si", 0.2082, 0.8034, 0.5137], ["Ga", 0.4359, 0.9858, 0.5102], ["O", 0.0303, 0.0574, 0.5514], ["O", 0.8623, 0.6589, 0.6806], ["Ga", 0.7143, 0.0091, 0.5514], ["O", 0.6217, 0.3554, 0.8215], ["Ga", 0.3147, 0.8057, 0.8696], ["O", 0.2341, 0.2202, 0.9086], ["O", 0.6251, 0.0441, 0.6838], ["O", 0.2276, 0.6907, 0.544], ["Si", 0.9529, 0.1147, 0.7885], ["O", 0.982, 0.3678, 0.7321], ["N", 0.2029, 0.4885, 0.8746], ["O", 0.0174, 0.5998, 0.7395], ["O", 0.6046, 0.6614, 0.8133], ["Ga", 0.2167, 0.638, 0.6496], ["O", 0.8294, 0.5028, 0.7821], ["Ga", 0.7417, 0.6533, 0.7839], ["O", 0.483, 0.2748, 0.9597], ["Ga", 0.7875, 0.3459, 0.8272], ["O", 0.0089, 0.0309, 0.4669], ["Ga", 0.1386, 0.6372, 0.9137], ["O", 0.5205, 0.6929, 0.964], ["O", 0.593, 0.6344, 0.8914], ["N", 0.8838, 0.3896, 0.8714], ["N", 0.8645, 0.3645, 0.9756], ["O", 0.3061, 0.3961, 0.7216], ["Si", 0.6855, 0.2447, 0.5808], ["Si", 0.5313, 0.1613, 0.6945], ["O", 0.8833, 0.7561, 0.809], ["O", 0.236, 0.772, 0.914], ["O", 0.0871, 0.7111, 0.6702], ["O", 0.5533, 0.822, 0.6718], ["N", 0.2117, 0.0617, 0.6117], ["O", 0.8395, 0.9525, 0.5218], ["Ga", 0.2857, 0.376, 0.9092], ["O", 0.5423, 0.5301, 0.4606], ["Ga", 0.6775, 0.5842, 0.4854], ["O", 0.8059, 0.2977, 0.6033], ["O", 0.9698, 0.2712, 0.5083], ["O", 0.5752, 0.9036, 0.5318], ["Si", 0.9282, 0.3039, 0.6311], ["O", 0.7222, 0.1962, 0.5346], ["O", 0.5051, 0.5138, 0.6418], ["Ga", 0.693, 0.5126, 0.5684], ["O", 0.4297, 0.1502, 0.5293], ["O", 0.3032, 0.7768, 0.6331], ["Si", 0.127, 0.9996, 0.8518], ["O", 0.6512, 0.108, 0.598], ["O", 0.5656, 0.2943, 0.6744], ["Si", 0.8255, 0.5427, 0.6527], ["Si", 0.6374, 0.6477, 0.9385], ["Ga", 0.2913, 0.5208, 0.8247], ["O", 0.7551, 0.318, 0.4502], ["O", 0.7664, 0.5865, 0.6101], ["O", 0.6817, 0.2559, 0.9091], ["O", 0.4976, 0.7277, 0.5926], ["O", 0.649, 0.6625, 0.5394], ["Si", 0.4598, 0.0862, 0.7729], ["O", 0.875, 0.9869, 0.7866], ["O", 0.5032, 0.0828, 0.91], ["O", 0.1508, 0.2374, 0.6905], ["O", 0.8622, 0.224, 0.799], ["O", 0.796, 0.9741, 0.9561], ["Ga", 0.4553, 0.0216, 0.8621], ["N", 0.2035, 0.2942, 0.4696], ["O", 0.3759, 0.3578, 0.8094], ["Ga", 0.316, 0.2858, 0.513], ["O", 0.7222, 0.4699, 0.6794], ["O", 0.9414, 0.4491, 0.6434], ["Si", 0.5295, 0.7004, 0.8525], ["Si", 0.1433, 0.1288, 0.9321], ["O", 0.2988, 0.9102, 0.5373], ["Ga", 0.8164, 0.35, 0.9205], ["Ga", 0.3141, 0.2846, 0.7606], ["Si", 0.9855, 0.7016, 0.7051], ["O", 0.0401, 0.248, 0.6048], ["O", 0.6937, 0.5179, 0.9552], ["O", 0.0733, 0.8645, 0.8404], ["Ga", 0.4095, 0.4195, 0.6027], ["O", 0.9149, 0.2237, 0.6725], ["O", 0.2586, 0.5207, 0.6108], ["Si", 0.9589, 0.7755, 0.855], ["O", 0.7431, 0.7102, 0.46], ["Ga", 0.8114, 0.3077, 0.5007], ["Si", 0.8669, 0.8525, 0.7674], ["Si", 0.8478, 0.8495, 0.9349], ["Si", 0.9732, 0.4797, 0.7644], ["O", 0.28, 0.9698, 0.8516], ["Ga", 0.2945, 0.9081, 0.6], ["O", 0.6211, 0.1264, 0.4301], ["O", 0.2182, 0.2164, 0.5535], ["N", 0.7308, 0.7975, 0.7503], ["O", 0.0651, 0.4567, 0.8022], ["O", 0.6304, 0.1201, 0.9897], ["Si", 0.5408, 0.2246, 0.9173], ["O", 0.216, 0.0401, 0.9629], ["O", 0.9933, 0.4431, 0.455], ["O", 0.969, 0.8282, 0.7315], ["O", 0.3141, 0.1234, 0.7654], ["O", 0.5194, 0.5014, 0.7222], ["O", 0.1088, 0.4555, 0.5262], ["N", 0.4944, 0.133, 0.8216], ["Si", 0.3702, 0.5301, 0.7293], ["O", 0.0063, 0.1303, 0.7424], ["O", 0.3414, 0.6234, 0.6904], ["Ga", 0.3662, 0.1399, 0.5831], ["O", 0.398, 0.1105, 0.6827], ["O", 0.1234, 0.6269, 0.4303], ["Si", 0.4962, 0.288, 0.833], ["N", 0.1188, 0.613, 0.9721], ["O", 0.4472, 0.9724, 0.4566], ["O", 0.3794, 0.8763, 0.9873], ["N", 0.0054, 0.6451, 0.8755], ["O", 0.6914, 0.8738, 0.5943], ["O", 0.0341, 0.2008, 0.9559], ["O", 0.3842, 0.6572, 0.8474], ["O", 0.3666, 0.2666, 0.6207], ["O", 0.4948, 0.9488, 0.7593], ["Si", 0.0708, 0.3646, 0.4893], ["O", 0.3251, 0.5806, 0.7728], ["Si", 0.6022, 0.7852, 0.5646], ["Ga", 0.4586, 0.7008, 0.6472], ["O", 0.4589, 0.3105, 0.8824], ["O", 0.7558, 0.4642, 0.5187], ["Ga", 0.5879, 0.961, 0.6337], ["O", 0.0833, 0.0417, 0.8966], ["O", 0.0673, 0.8504, 0.5153], ["O", 0.3668, 0.4244, 0.5458], ["O", 0.595, 0.3668, 0.5812], ["O", 0.3024, 0.4507, 0.9581], ["Ga", 0.2281, 0.5294, 0.5532], ["Ga", 0.0241, 0.4805, 0.8581], ["O", 0.3914, 0.3734, 0.4301], ["O", 0.4901, 0.8479, 0.8626], ["O", 0.8737, 0.8767, 0.428], ["O", 0.7444, 0.7467, 0.9421], ["Ga", 0.6048, 0.8809, 0.7235], ["O", 0.0733, 0.0962, 0.8184], ["O", 0.8723, 0.8594, 0.8856], ["Si", 0.9832, 0.9748, 0.5127], ["Si", 0.5778, 0.4421, 0.6804], ["Si", 0.0147, 0.2394, 0.7097], ["O", 0.2587, 0.7857, 0.4674], ["O", 0.4451, 0.9913, 0.6031], ["O", 0.9713, 0.8057, 0.958]]}, "definitions": "The barrier for holes is the channel's valence edge less the insulator's, and that for electrons is the insulator's conduction edge less the channel's. By our own rule, the glass's valence edge passes over one filled level for every 20 anions, which in oxides usually puts it 0.2 to 0.7 eV under the highest, and with nitrogen can put it further. Its conduction edge passes over up to as many empty levels that are spread over fewer than ten atoms.", "run_times": ["r²SCAN and HSE06 on the channel's crystal in our DFT code (8 atoms): 26 s on 16 vCPUs (Intel Xeon).", "melt, quench and vibrations of the glass with PET-MAD, 6 runs (123 atoms): 1,172 to 3,433 s each on 4 vCPUs (AMD EPYC, Intel Xeon).", "r²SCAN relaxation of the glass in our DFT code, 6 runs (123 atoms): 211 to 495 s each on 16 vCPUs (AMD EPYC, Intel Xeon).", "levels of the glass in our DFT code, once with HSE06 and twice with dielectric-dependent PBE0, 6 runs (123 atoms): 395 to 811 s each on 16 vCPUs (AMD EPYC, Intel Xeon).", "melt and quench of the insulator on the channel with PET-MAD, 10 runs (237 atoms): 650 to 1,381 s each on 16 vCPUs (AMD EPYC, Intel Xeon).", "r²SCAN relaxation of the stack in our DFT code, 10 runs (237 atoms): 126 to 229 s each on 16 vCPUs (AMD EPYC, Intel Xeon)."]}